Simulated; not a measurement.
{"formula": "Fe2NiRh", "space_group": "I4/mmm", "property": "plasma frequency and Fermi velocity", "method": {"name": "r²SCAN", "program": "The DFT code and BoltzTraP2 26.3.1", "known_error": "In our tests on 28 metals, its plasma frequencies missed the measured ones by 13% in the median and were mostly too high, most of all in the magnets Fe and FeSn, at 1.7 and 2.6 times the measured."}, "notes": ["BoltzTraP2 interpolated the bands from 380 irreducible k-points. The sums over the Fermi surface are at 300 K, without spin–orbit coupling. The plasma frequency is Drude's, unscreened. All electrons are taken to have one mean free path λ, which isn't calculated. Correlations that make electrons heavier are left out.", "These are the figures of the magnetic order that is given, and can change much with that order.", "The remaining notes are on the crystal's structure and ground state.", "r²SCAN puts the magnetic metals Cr, Fe and Co too low in energy beside many of their compounds, so one that has been made can seem unstable, most of all where that element is among its competing phases.", "r²SCAN can give a metal moments that are too large, or that the real one lacks, and can choose the wrong order."], "caution": "The crystal's structure or ground state is in some doubt; see the notes after the results.", "structure": {"cell": {"a": 3.843, "c": 6.749}, "sites": [["Fe", "4d", 0, 0.5, 0.25], ["Ni", "2a", 0, 0, 0], ["Rh", "2b", 0, 0, 0.5]], "relaxed_in": "r²SCAN", "starting_structure": "a calculated one from the Alexandria database"}, "values": {"plasma_frequency_eV": 6.17, "rms_fermi_velocity_1e5_m_per_s": 4.76, "resistivity_times_mean_free_path_1e-16_ohm_m2": 8.21, "lowest_plasma_frequency_eV": 6.04, "highest_plasma_frequency_eV": 6.43, "resistivity_times_mean_free_path_along_best_axis_1e-16_ohm_m2": 8.18, "resistivity_times_mean_free_path_along_worst_axis_1e-16_ohm_m2": 8.27, "spin_polarisation_of_current_percent": 46}, "ground_state": {"method": "r²SCAN", "program": "dft", "energy_above_hull_meV_per_atom": 72, "magnetic_order": "ferromagnetic"}, "notes_on_the_results": {"notes": ["The plasma frequency is 6.04 eV in the ab plane and 6.43 along c, with a root mean square of 6.17.", "The resistivity times λ is 8.18 × 10⁻¹⁶ Ω m² in the ab plane and 8.27 along c, with a harmonic mean of 8.21.", "The mean plasma frequency is 5.27 eV for the majority spin and 3.22 eV for the minority spin, which add in squares. In these sums the two spins have 0.12 and 0.68 states per eV and atom, with root-mean-square velocities of 10.5 and 2.69 × 10⁵ m/s. With one relaxation time, the current's spin polarisation is 46%, in favour of the majority spin.", "The remaining notes are on the crystal's structure and ground state.", "The ground state leaves out spin–orbit coupling, which is strong on Rh, and can change or remove the moments, and with them the order and any gap."]}, "run_times": {"this_property": ["r²SCAN single point with band energies, 3 runs (4 atoms, 4,500 k-points, spin-polarised): from 11 s (bands at 163 k-points) to 15 s (bands at 320 k-points) on 16 vCPUs (AMD EPYC), summing to 40 s.", "BoltzTraP2, band interpolation and Boltzmann transport, 2 runs (4 atoms, 8 bands): 19 s (163 irreducible k-points) and 19 s (380 irreducible k-points) on 4 vCPUs (AMD EPYC).", "Together these used 13 vCPU-minutes."]}}